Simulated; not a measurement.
{"formula": "CsKGa2I8", "space_group": "R-3", "property": "orbital make-up of the electronic states", "method": {"name": "r²SCAN+rVV10, with Löwdin's projections of the states", "program": "our DFT code", "known_error": "In our tests on 61 crystals, our DFT code and VASP agreed within 0.05 eV on a centre and 1 point on a share nine times in ten, but another choice of orbitals often changes a share by 10 to 60% of itself, and typically moves a centre by 0.1 eV, or by 0.3 for an early metal's d and 0.7 for a metal's p."}, "notes": ["Our DFT code projects the states on free atoms' orbitals, made orthogonal by Löwdin's method, and our own script averages over energy, so counts and shares are approximate.", "A shell's centre is the mean energy of the middle 80% of its filled states, over all its element's atoms, and its marks are the means around their 10% and 90% points. Its count includes its share of the bonds, so a formally empty shell has one too.", "Energies are from the valence-band top, and states are counted down to −17 eV. A shell may have gaps between its marks, so its centre is a mean and needn't be a level. Weight in a distant band can pull a mark far out, and the centre too.", "The shares of the highest filled and the lowest empty state are means over any states that are degenerate with them. Those within 0.3 eV can differ, since a flatter band nearby can outweigh that state.", "The rest of the states lies in shells that aren't named, such as most elements' outer s, or in no orbital, as between the atoms. Most metals' empty p shells aren't projected on, so their neighbours' counts and shares take in part of that weight.", "The empty d shell of Cs isn't projected on, so the other atoms' shares take in part of that weight.", "These states are calculated without spin–orbit coupling, which would split Cs 5p and I 5p.", "The remaining notes are on the crystal's structure and ground state.", "The gap of a halide in r²SCAN+rVV10 is typically 25 to 35% too narrow, by our tests.", "With spin–orbit coupling a gap in r²SCAN+rVV10 is usually too narrow, so it needn't be nearer the real one than the gap without."], "structure": {"cell": {"a": 7.542, "c": 32.006}, "sites": [["Cs", "3a", 0, 0, 0], ["K", "3b", 0, 0, 0.5], ["Ga", "6c", 0, 0, 0.2565], ["I", "6c", 0, 0, 0.3361], ["I", "18f", 0.009, 0.3816, 0.5633]], "relaxed_in": "r²SCAN+rVV10", "starting_structure": "a calculated one from the Alexandria database"}, "values": {"filled_shells": {"Cs 5p": {"electrons_per_atom": 6.0, "centre_eV": -7.2, "lower_mark_eV": -7.2, "upper_mark_eV": -7.2}, "K 3p": {"electrons_per_atom": 6.0, "centre_eV": -12.8, "lower_mark_eV": -12.8, "upper_mark_eV": -12.7}, "Ga 4s": {"electrons_per_atom": 1.1, "centre_eV": -6.62, "lower_mark_eV": -12.1, "upper_mark_eV": -5.2}, "Ga 4p": {"electrons_per_atom": 1.8, "centre_eV": null, "lower_mark_eV": null, "upper_mark_eV": -1.8}, "I 5p": {"electrons_per_atom": 5.3, "centre_eV": -1.17, "lower_mark_eV": -3.0, "upper_mark_eV": -0.2}}, "shares_within_0.3_eV_of_the_valence_band_top_percent": {"I 5p": 99, "the rest": 1}, "shares_within_0.3_eV_of_the_conduction_band_bottom_percent": {"I 5p": 49, "Ga 4s": 39, "Ga 4p": 1, "the rest": 12}, "shares_of_the_highest_filled_state_percent": {"I 5p": 99, "the rest": 1}, "shares_of_the_lowest_empty_state_percent": {"I 5p": 39, "Ga 4s": 36, "the rest": 24}}, "ground_state": {"method": "r²SCAN+rVV10", "program": "our DFT code", "energy_above_hull_meV_per_atom": 11, "magnetic_order": "none"}, "notes_on_the_results": {"notes": ["Part of Ga 4p lies far down, among the s bands, which pull its lower mark down to −11.5 eV, and can pull its centre too, which comes out at −4.84 eV, so neither is given as a value.", "The highest energy at which Cs 5p holds most of the states is −7.18 eV, and the next band begins 1.75 eV above that. The highest energy at which K 3p holds most of the states is −12.78 eV, and the next band begins 0.50 eV above that."]}, "run_times": {"this_property": ["Our DFT code, r²SCAN+rVV10 single point with density of states (12 atoms, 4×4×4 k-mesh, 9×9×9 k-mesh for the density of states): 64 s on 16 vCPUs (Intel Xeon)."]}}